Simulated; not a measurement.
{"formula": "SrCaAgIn", "space_group": "F-43m", "property": "Bader charges", "method": {"name": "r²SCAN, with Bader's analysis of the density", "program": "our DFT code", "known_error": "In our tests on over 100 crystals, our DFT code's and VASP's mean charges of an element differed by 0.01 e in the median, and by about 0.3 e at most, in perchlorates, where our DFT code's match a calculation with all the electrons."}, "notes": ["A Bader charge is not an oxidation state: in a salt it's usually smaller, and in an alloy it also counts how the atoms share the space.", "Our own script averages the atoms' charges, and gives any maximum of the density on a bond between two like atoms of a non-metal or metalloid to those atoms.", "Electrons between the atoms, as in an electride, count as an atom's unless the density has a maximum there."], "values": {"mean_charges_e": {"Sr": 1.28, "Ca": 1.34, "Ag": -1.17, "In": -1.45}, "mean_basin_volumes_Å3": {"Sr": 20.6, "Ca": 16.3, "Ag": 36.6, "In": 43.6}}, "structure": {"cell": {"a": 7.769}, "sites": [["Sr", "4a", 0, 0, 0], ["Ca", "4b", 0.5, 0.5, 0.5], ["Ag", "4c", 0.25, 0.25, 0.25], ["In", "4d", 0.75, 0.75, 0.75]], "relaxed_in": "r²SCAN", "starting_structure": "a calculated one from the Alexandria database"}, "ground_state": {"method": "r²SCAN", "program": "our DFT code", "energy_above_hull_meV_per_atom": 65, "magnetic_order": "none"}, "run_times": {"this_property": ["Our DFT code, r²SCAN single point with Bader charges (4 atoms, 12×12×12 k-mesh): 11 s on 4 vCPUs (AMD EPYC)."]}}